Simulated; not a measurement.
{"formula": "Sc2Pt4Ga3", "space_group": "C2/m", "property": "optical response and colour of a metal", "method": {"name": "r²SCAN", "program": "dft", "known_error": "In our tests on 21 metals, its reflectance near 633 nm missed the measured one by 4 percentage points in the median, but by 19 to 28 in copper, TiN and AuAl₂, and in an earlier test by 38 in VN."}, "notes": ["The spectrum is that of independent particles, without local fields or spin–orbit coupling. The free electrons' damping isn't calculated, but taken as 0.1 eV. The transitions between bands are smeared by 0.1 eV, and their lifetimes, which would smooth peaks and dips, are left out.", "A reflectance is a flat surface's at normal incidence, and the colour is that of its mirror reflection in daylight. They and ε are means over polarisations. The film is free-standing and has that mean ε, and the sunlight is AM1.5G. The sphere is far smaller than the wavelength, and a value for a range is a mean over photon energy.", "The lowest plasmon is taken as the first energy at which ε₁ rises through zero with an ε₂ under 2, or under 5 if that zero is sharp. The strongest peak of energy loss can lie far higher. Over 8 eV ε₁ often grazes zero, so the plasmon can be many eV wide, and another zero could have counted. Its energy hasn't been tested against measurement."], "values": {"unscreened_plasma_energy_of_free_electrons_eV": 3.64, "least_unscreened_plasma_energy_over_polarisations_eV": 2.97, "polarisation_of_plasmon_and_onset": "in the direction in which the crystal conducts best", "lowest_plasmon_eV": 14.14, "interband_onset_eV": null, "reflectance_percent": {"450 nm": 43, "550 nm": 53, "633 nm": 59, "650 nm": 60}, "permittivity_at_633_nm": {"ε1": -2.8, "ε2": 19}, "interband_ε2": {"0.5 eV": 41, "0.75 eV": 46, "1 eV": 37, "1.25 eV": 32, "1.5 eV": 29, "2 eV": 19, "3 eV": 11, "5 eV": 9.5}, "plasmonic_quality_−ε1/ε2_at_633_nm": 0.14, "colour_CIELAB": {"L*": 78, "a*": 0, "b*": 10, "C*": 10}, "sunlight_absorbed_by_an_opaque_piece_percent": 43, "daylight_through_a_10_nm_film_percent": 27, "width_of_hyperbolic_range_eV": 0.0, "absorption_of_a_small_sphere_in_water_um2_per_um3": {"400 to 700 nm": 17, "700 to 1350 nm": 4.1}, "mean_interband_ε2_from_800_to_2500_nm": 37}, "structure": {"cell": {"a": 8.124, "b": 4.373, "c": 8.816, "beta": 103.19}, "sites": [["Sc", "4i", 0.429, 0, 0.2143], ["Pt", "4i", 0.1272, 0, 0.3043], ["Pt", "4i", 0.2757, 0, 0.8956], ["Ga", "2a", 0, 0, 0], ["Ga", "4i", 0.1849, 0, 0.5912]], "relaxed_in": "r²SCAN", "starting_structure": "a calculated one from the Alexandria database"}, "ground_state": {"method": "r²SCAN", "program": "dft", "energy_above_hull_meV_per_atom": 96, "magnetic_order": "none"}, "notes_on_the_results": {"notes": ["The free electrons' plasma energy is 3.64 eV (4.6 at 48° from a, 3.2 at 35° from c and 3.0 along b). The plasmon is given for light polarised in the direction in which the crystal conducts best. That polarisation's ε₁ first rises through zero at 2.76 eV, but with an ε₂ of 8.2 that is too damped to count as a plasmon. The lowest zero that is sharp, or has little loss, is the plasmon at 14.14 eV.", "Up to 8 eV, the mean ε₂ of the transitions between bands has a local peak of 46 at 0.7 eV. For light polarised in the direction in which the crystal conducts best, the ε₂ of the transitions between bands is already over 1 at 0.3 eV, the lowest energy that is looked at, so no onset is given. A clear window, in which it stays under 1 just above the plasmon, is looked for only where the plasmon lies under 5 eV.", "At 633 nm, by axis, ε is −12 + 14i at 40° from c, −2.3 + 21i at 27° from a and 5.7 + 23i along b. Depending on the polarisation, the reflectance runs from 52 to 68%, a contrast of 16 points.", "The absorption of a small sphere of it in water has no strong, clear peak between 0.5 and 5 eV, but rises to 50 μm² per μm³ by 5 eV. The sphere's plasmon needs ε₁ near −3.5 and a small ε₂.", "From 0.40 eV to 2.78 eV, ε₁ is negative for one polarisation and positive for another, and that is the widest of several such stretches. But to count as hyperbolic it has to be larger in size than ε₂ in both, and no such range is 0.05 eV wide. Within that stretch it comes nearest at 1.57 eV, where ε is −18 + 31i at 35° from c and 11 + 20i along b."]}, "run_times": {"this_property": ["r²SCAN single point with independent-particle optics (9 atoms, 400 k-points, 143 bands, k·p interpolation between the k-points): 3.0 min on 4 vCPUs (Intel Xeon)."]}}